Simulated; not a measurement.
{"formula": "Cs2AgNbSe4", "space_group": "Fddd", "property": "electric field gradients and quadrupole couplings", "method": {"name": "r²SCAN+rVV10", "program": "dft", "known_error": "In our tests on 74 crystals, 83 quadrupole couplings of various elements lay typically 10% from the measured ones, and within 25% four times in five, though small ones can be far off."}, "notes": ["The gradients are for atoms at rest. Vzz is the tensor's principal value of largest size. A coupling is the size of eQVzz/h, for the isotope's tabulated quadrupole moment Q (Stone, IAEA, INDC(NDS)-0833, 2021).", "The remaining notes are on the crystal's structure and ground state.", "r²SCAN+rVV10 puts Cu's and Ag's filled d levels too high, so such a compound's gap is typically 0.6 to 1.1 eV too narrow, and can close."], "values": {"sites": {"Cs": {"Vzz_1e21_V_per_m2": 1.65, "asymmetry": 0.38, "isotope": "133Cs", "quadrupole_coupling_size_MHz": 0.137, "highest_NQR_line_MHz": 0.029}, "Ag": {"Vzz_1e21_V_per_m2": -4.44, "asymmetry": 0.21}, "Nb": {"Vzz_1e21_V_per_m2": -1.15, "asymmetry": 0.02, "Vzz_axis": "along b", "isotope": "93Nb", "quadrupole_coupling_size_MHz": 8.89, "highest_NQR_line_MHz": 1.48}, "Se": {"Vzz_1e21_V_per_m2": 9.45, "asymmetry": 0.5}}}, "structure": {"origin_choice": 2, "cell": {"a": 6.097, "b": 14.423, "c": 25.071}, "sites": [["Cs", "16g", 0.125, 0.125, 0.4442], ["Ag", "8a", 0.125, 0.125, 0.125], ["Nb", "8b", 0.125, 0.125, 0.625], ["Se", "32h", 0.0965, 0.2761, 0.9316]], "relaxed_in": "r²SCAN+rVV10", "starting_structure": "a measured one from the Crystallography Open Database"}, "ground_state": {"method": "r²SCAN+rVV10", "program": "dft", "energy_above_hull_meV_per_atom": 0, "magnetic_order": "none"}, "notes_on_the_results": {"notes": ["By Löwdin's projections, Nb's d orbitals hold 3.99 electrons, and dxy + dx²−y² − (dxz + dyz)/2 − dz² is −0.02, with z along the axis of Vzz. These counts move charge from anions to cations, so they compare only between sites with like neighbours, and to about 0.03 electron. A positive imbalance makes Vzz more positive, but uneven p orbitals, which aren't counted, often outweigh it."]}, "run_times": {"this_property": ["r²SCAN+rVV10 single point with electric field gradients (16 atoms, 80 k-points): 23 s on 16 vCPUs (AMD EPYC).", "r²SCAN+rVV10 single point (16 atoms, 80 k-points): 23 s on 16 vCPUs (AMD EPYC).", "Together these used 12 vCPU-minutes."]}}